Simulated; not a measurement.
{"formula": "CdC2O2N2H6I2", "space_group": "P-1", "property": "electronic permittivity and Born charges", "method": {"name": "HSE06 perturbation theory, with the ions held, on the structure from r²SCAN+rVV10", "program": "dft", "known_error": "In our tests of HSE06 on 19 crystals without moments, the electronic permittivity was typically 2% from the measured one, and at worst 35% too low, but no tested crystal was molecular or hydrogen-bonded."}, "notes": ["The indices and the reflectance, at normal incidence, hold well below the gap and above the vibrations, and the polarisability is by Clausius and Mossotti's relation. A single permittivity is a mean over directions, and the single index and the reflectance follow from the mean electronic permittivity. The principal indices are listed lowest first, and the birefringence is their spread.", "Tensors have x along a and y in the plane of a and b, and a Born tensor is that of the atom at its site's listed position, with a row for each direction of the field. An element's sites are numbered in the structure's order.", "The structure's stability wasn't tested in HSE06.", "The values leave out spin–orbit coupling.", "The remaining notes are on the crystal's structure and ground state.", "The gap in r²SCAN+rVV10 is typically 20 to 30% too narrow, by our tests."], "caution": "Some of these results are doubtful; see the notes after them.", "values": {"electronic_permittivity": 3.09, "refractive_index": 1.76, "principal_refractive_indices": [1.713, 1.726, 1.833], "birefringence": 0.12, "reflectance_below_the_gap": 0.076, "electronic_polarisability_Å3_per_formula_unit": 22.1, "electronic_permittivity_tensor": [[3.24, -0.17, -0.05], [-0.17, 3.07, 0.05], [-0.05, 0.05, 2.96]], "born_charges_e": [{"site": "Cd", "mean": 2.5, "tensor": [[3.01, -0.13, 0.12], [-0.01, 2.35, -0.06], [0, 0.12, 2.12]]}, {"site": "C", "mean": 1.38, "tensor": [[0.76, -0.7, 0.17], [-0.95, 2.1, -0.82], [0.4, -0.92, 1.29]]}, {"site": "O", "mean": -1.53, "tensor": [[-1.15, 0.59, 0.1], [0.88, -2.12, 0.28], [-0.21, 0.76, -1.32]]}, {"site": "N", "mean": -1.15, "tensor": [[-0.7, 0.18, -0.14], [0.11, -1.14, 0.74], [-0.02, 0.27, -1.6]]}, {"site": "H1", "mean": 0.55, "tensor": [[0.51, -0.05, -0.26], [-0.05, 0.29, 0.2], [-0.28, 0.19, 0.86]]}, {"site": "H2", "mean": 0.11, "tensor": [[0.08, 0.07, 0.01], [0.07, 0.14, -0.19], [0.02, -0.09, 0.09]]}, {"site": "H3", "mean": 0.47, "tensor": [[0.42, -0.11, -0.04], [-0.13, 0.52, 0.15], [0, 0.05, 0.48]]}, {"site": "I", "mean": -1.08, "tensor": [[-1.43, 0.08, 0.1], [0.07, -0.96, -0.34], [0.09, -0.32, -0.86]]}]}, "structure": {"cell": {"a": 4.169, "b": 7.424, "c": 8.236, "alpha": 115.99, "beta": 95.72, "gamma": 95.55}, "sites": [["Cd", "1a", 0, 0, 0], ["C", "2i", 0.1669, 0.8, 0.2707], ["O", "2i", 0.0273, 0.9349, 0.2556], ["N", "2i", 0.2216, 0.7854, 0.4244], ["H", "2i", 0.1427, 0.8819, 0.5408], ["H", "2i", 0.2556, 0.6856, 0.1536], ["H", "2i", 0.3272, 0.6688, 0.4252], ["I", "2i", 0.4227, 0.6902, 0.816]], "relaxed_in": "r²SCAN+rVV10", "starting_structure": "a calculated one from the Materials Project"}, "ground_state": {"method": "r²SCAN+rVV10", "program": "dft", "energy_above_hull_meV_per_atom": 87, "magnetic_order": "none"}, "notes_on_the_results": {"notes": ["Those differ slightly, which adds to the error of any difference between the runs, and can by itself fail a check.", "The field's k-mesh was a little too coarse. So HSE06's response is corrected by two thirds of the change that r²SCAN shows from that mesh to a converged one, since HSE06's electronic permittivity changed by about that share in our tests. Uncorrected, the mean electronic permittivity is 3.06."]}, "run_times": {"this_property": ["HSE06 single point (15 atoms, 12 k-points): 6 s on 16 vCPUs (AMD EPYC).", "HSE06 DFPT permittivity and Born charges with their ground state (15 atoms, 12 k-points): 7.0 min on 16 vCPUs (Intel Xeon).", "r²SCAN DFPT permittivity and Born charges with their ground state (15 atoms, 12 k-points): 12 s on 16 vCPUs (AMD EPYC).", "r²SCAN DFPT permittivity and Born charges with their ground state (15 atoms, 48 k-points, 108-point k-mesh for the density and further k-points of its own for the field's response): 70 s on 4 vCPUs (Intel Xeon 6975P-C).", "Together these used 2.0 vCPU-hours."]}}